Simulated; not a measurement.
{"series": "Bi on Li's site in different crystals", "what_changes": "the host, in order of its band gap", "about": "These values are gathered from the members' own records, and the series may have further members that aren't given here. A pair of members is compared in the methods that have both. The methods disagree on it if two put it in opposite orders, each by more than any stated margin, and it's otherwise too close to tell if one is within that margin. Signs are counted likewise. A percentage is null where the mean size is within the margin. Agreement between methods doesn't show that they're right.", "quantities": [{"quantity": "formation energy from the elements at 0 K, with the Fermi level in mid-gap, in eV", "methods_and_checks": ["The guest comes from its element at 0 K, and any atom that it replaces returns to its own, so no compound limits their chemical potentials. The Fermi level is in the middle of HSE06's gap, and each method has its own lowest charge there. The elements have r²SCAN's structures and magnetic orders in each method, but for weak moments and moves worth under 0.05 eV, and any change that r²SCAN found in a larger supercell is added in each. Unless it's noted otherwise, the r²SCAN and rev-vdW-DF2 values are VASP's, shifted by our DFT code's difference from it on single points in r²SCAN. The HSE06 value comes from the same code and supercells as its levels, with no dispersion forces. The rev-vdW-DF2 value comes from single points in VASP on r²SCAN's structures and spins, at each charge within 0.5 eV of the lowest in r²SCAN. HSE06's and rev-vdW-DF2's formation energies haven't been checked against measurements."], "members": [{"member": "LiNbO3 (R3c)", "r²SCAN": 2.37, "rev-vdW-DF2": 2.3}, {"member": "LiTaO3 (R3c)", "r²SCAN": 3.02, "HSE06": 3.03, "rev-vdW-DF2": 2.93}], "agreement": {"margin": 0.1, "all methods": {"on_each_member's_sign": {"agree": 2, "disagree": 0}, "on_each_pair's_order": {"agree": 1, "disagree": 0}}, "rev-vdW-DF2 against r²SCAN": {"on_each_member's_sign": {"agree": 2, "disagree": 0}, "on_each_pair's_order": {"agree": 1, "disagree": 0}, "mean_difference": -0.08, "mean_absolute_difference_as_percent_of_the_mean_size": 3.0, "mean_absolute_difference_in_changes_between_members_as_percent_of_their_mean_size": 3.1}}}]}